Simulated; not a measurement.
{"formula": "LaY7O12", "space_group": "C2/c", "property": "electric field gradients and quadrupole couplings", "method": {"name": "r²SCAN", "program": "dft", "known_error": "In our tests on 74 crystals, 83 quadrupole couplings of various elements lay typically 10% from the measured ones, and within 25% four times in five, though small ones can be far off."}, "notes": ["The gradients are for atoms at rest. Vzz is the tensor's principal value of largest size. A coupling is the size of eQVzz/h, for the isotope's tabulated quadrupole moment Q (Stone, IAEA, INDC(NDS)-0833, 2021). A site's number counts its element's sites in the structure's order.", "The remaining notes are on the crystal's structure and ground state.", "The gap in r²SCAN is typically 20 to 30% too narrow, by our tests."], "caution": "Some of these results are doubtful; see the notes after them.", "values": {"sites": {"La": {"Vzz_1e21_V_per_m2": 26.7, "asymmetry": 0.1, "Vzz_axis": "at 65° to its shortest bond (to O)", "isotope": "139La", "quadrupole_coupling_size_MHz": 133, "highest_NQR_line_MHz": 28.5}, "Y1": {"Vzz_1e21_V_per_m2": 11.8, "asymmetry": 0.15}, "Y2": {"Vzz_1e21_V_per_m2": -5.82, "asymmetry": 0.06}, "Y3": {"Vzz_1e21_V_per_m2": -5.4, "asymmetry": 0.11}, "Y4": {"Vzz_1e21_V_per_m2": -5.8, "asymmetry": 0.39}, "Y5": {"Vzz_1e21_V_per_m2": -5.61, "asymmetry": 0.15}, "O1": {"Vzz_1e21_V_per_m2": -1.35, "asymmetry": 0.69, "isotope": "17O", "quadrupole_coupling_size_MHz": 0.837, "highest_NQR_line_MHz": 0.233}, "O2": {"Vzz_1e21_V_per_m2": -1.31, "asymmetry": 0.78, "isotope": "17O", "quadrupole_coupling_size_MHz": 0.811, "highest_NQR_line_MHz": 0.222}, "O3": {"Vzz_1e21_V_per_m2": -1.32, "asymmetry": 0.82, "isotope": "17O", "quadrupole_coupling_size_MHz": 0.82, "highest_NQR_line_MHz": 0.224}, "O4": {"Vzz_1e21_V_per_m2": -1.37, "asymmetry": 0.67, "isotope": "17O", "quadrupole_coupling_size_MHz": 0.846, "highest_NQR_line_MHz": 0.237}, "O5": {"Vzz_1e21_V_per_m2": 1.27, "asymmetry": 0.88, "isotope": "17O", "quadrupole_coupling_size_MHz": 0.785, "highest_NQR_line_MHz": 0.212}, "O6": {"Vzz_1e21_V_per_m2": -1.52, "asymmetry": 0.41, "isotope": "17O", "quadrupole_coupling_size_MHz": 0.939, "highest_NQR_line_MHz": 0.273}}}, "structure": {"cell": {"a": 15.083, "b": 10.706, "c": 10.697, "beta": 134.75}, "sites": [["La", "4a", 0, 0, 0], ["Y", "4b", 0, 0.5, 0], ["Y", "4e", 0, 0.2235, 0.25], ["Y", "4e", 0, 0.7151, 0.25], ["Y", "8f", 0.2194, 0.2513, 0.721], ["Y", "8f", 0.2463, 0.4982, 0.5269], ["O", "8f", 0.0967, 0.3718, 0.4577], ["O", "8f", 0.1067, 0.1333, 0.7555], ["O", "8f", 0.1278, 0.3584, 0.0296], ["O", "8f", 0.1333, 0.1453, 0.2381], ["O", "8f", 0.1407, 0.404, 0.7699], ["O", "8f", 0.1463, 0.107, 0.5146]], "relaxed_in": "r²SCAN", "starting_structure": "an ordered model of a disordered alloy, made by putting other elements into a structure from the Materials Project or the Crystallography Open Database and relaxing it with the learned potential PET-OMat"}, "ground_state": {"method": "r²SCAN", "program": "dft", "energy_above_hull_meV_per_atom": 13, "magnetic_order": "none"}, "notes_on_the_results": {"notes": ["Among the atoms of La, Vzz lies along 2 different directions.", "Where the asymmetry is near 1, Vzz's sign and axis say little."]}, "run_times": {"this_property": ["r²SCAN single point with electric field gradients (40 atoms, 4×4×4 k-mesh): 12 s on 16 vCPUs (AMD EPYC)."]}}